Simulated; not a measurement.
{"formula": "Ba8ZrTi7O24", "space_group": "I4mm", "property": "band gap under pressure", "method": {"name": "r²SCAN, from cells of slightly less and more volume with the shape and atoms relaxed, at 0 K", "program": "dft", "known_error": "In our tests of r²SCAN on nine mostly stiff crystals without moments, the gap's dE/d ln V was on average 1.0 eV from the measured one and its dE/dP 7 meV per GPa, though a soft crystal's error per GPa can be many times that."}, "notes": ["The remaining notes are on the crystal's structure and ground state.", "The gap in r²SCAN is typically 20 to 30% too narrow, by our tests."], "caution": "Some of these results are doubtful; see the notes after them.", "values": {"gap_slope_with_pressure_meV_per_GPa": 12.3, "gap_slope_with_log_volume_eV": -1.5, "least_direct_gap_slope_with_log_volume_eV": null, "hydrostatic_bulk_modulus_GPa": 122}, "structure": {"cell": {"a": 8.01, "c": 16.438}, "sites": [["Ba", "8c", 0.2455, 0.2455, 0], ["Ba", "8c", 0.2481, 0.2481, 0.2528], ["Zr", "2a", 0, 0, 0.6266], ["Ti", "2a", 0, 0, 0.1312], ["Ti", "2a", 0, 0, 0.3795], ["Ti", "2a", 0, 0, 0.8773], ["Ti", "4b", 0, 0.5, 0.1321], ["Ti", "4b", 0, 0.5, 0.381], ["O", "2a", 0, 0, 0.2433], ["O", "2a", 0, 0, 0.4918], ["O", "2a", 0, 0, 0.7503], ["O", "2a", 0, 0, 0.9914], ["O", "4b", 0, 0.5, 0.2431], ["O", "4b", 0, 0.5, 0.4911], ["O", "8d", 0.2487, 0, 0.1222], ["O", "8d", 0.2489, 0, 0.3712], ["O", "8d", 0.2512, 0, 0.8719], ["O", "8d", 0.2592, 0, 0.6199]], "relaxed_in": "r²SCAN", "starting_structure": "an ordered model of a disordered alloy, made by putting other elements into a structure from the Materials Project or the Crystallography Open Database and relaxing it with the learned potential PET-OMat"}, "ground_state": {"method": "r²SCAN", "program": "dft", "energy_above_hull_meV_per_atom": 5, "band_gap_eV": 2.25, "magnetic_order": "none"}, "notes_on_the_results": {"notes": ["With 2% less and more volume (steps of 0.02 in ln V), and the shape and atoms relaxed, the pressure changes by +2.66 and −2.23 GPa, which is a bulk modulus of 122 GPa. Each 1% of volume changes a by 0.14% and c by 0.71%.", "The r²SCAN gap changes by +30 meV when squeezed and by −30 meV when stretched, so dE/d ln V is −1.50 eV and dE/dP is 12.3 meV per GPa.", "The least direct gap is given no slope, since the cell folds the bands of a smaller one.", "Its elastic constants didn't settle whether the structure is mechanically stable, and these results are for it with its symmetry kept."]}, "run_times": {"this_property": ["r²SCAN relaxation in a fixed cell, 7 runs (40 atoms, 75 k-points): from 21 s (1 step) to 59 s (6 steps) on 16 vCPUs (AMD EPYC), summing to 4.9 min.", "r²SCAN single point with band energies, 3 runs (40 atoms, 16 k-points): from 15 s (bands at 14 k-points) to 18 s (bands at 20 k-points) on 16 vCPUs (AMD EPYC), summing to 51 s.", "Together these used 92 vCPU-minutes."]}}